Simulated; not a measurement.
{"film": "MoSi2", "face": "hexagonal MoSi₂(10-11)", "precursor": "MoCl4", "co_reactants": ["SiH3N(CH3)2"], "about": "A calculated cycle of thermal atomic layer deposition (ALD), in growth on one face of the film itself, so it says nothing of nucleation on another material. Its values are calculated, and use a measurement only where they say so. The precursor and the process may never have been tried, and volatility wasn't calculated. * marks an adsorbed species, (g) a gas and (s) a solid. Formulas show which atoms are joined, and no multiple bonds.", "caveat": "In rev-vdW-DF2's tests of this slab with Cl, CO and an adatom, a finer k-mesh than the energies' moved an energy of adsorption by up to 0.02 eV (1.5%), a wider cell (where the site was the same) by 0.02 eV (1.3%), and more held layers by 0.03 eV (2.0%), where the percentages are of those energies' mean size. The solid MoSi2 of a cycle's reactions is the usual form, against which this one's static energy is +0.028 eV an atom in rev-vdW-DF2. The film is taken to be this form of the crystal, though it may grow in another, or be amorphous.", "series": ["Thermal ALD on hexagonal MoSi₂(10-11) with SiH3N(CH3)2, in which the metal's precursor changes", "Thermal ALD on hexagonal MoSi₂(10-11) from MoCl4, in which the co-reactant changes", "Thermal ALD from MoCl4 and SiH3N(CH3)2, in which the film or its face changes"], "conditions": "MoCl4 at 10 Pa for 2 s, then SiH3N(CH3)2 at 100 Pa for 10 s, each followed by 5 s in vacuum. Single MoCl4 units are in equilibrium with larger molecules, which are taken to land as such units with no barrier.", "method": {"slab": "The slab was cut from the crystal at rev-vdW-DF2's lattice (a = 4.612, c = 6.600 Å), and is 6.8 Å thick, with its lowest 45% of atoms held and Si outermost. In rev-vdW-DF2 it had the lowest surface energy, by only 0.7%, of 24 endings of 6 low-index faces that aren't polar, each in its smallest cell, at chemical potentials midway between those of the film's equilibria with its two neighbouring solids.", "dft": "Plane-wave PAW DFT in our DFT code. Each adsorbed fragment and each step was calculated alone on a slab about 11 to 14 Å wide. Learned potentials proposed poses and paths, and rev-vdW-DF2 gave the structures and the adsorbates' harmonic vibrations. r²SCAN+rVV10, optB88-vdW and RPBE are single points on those. optB88-vdW is close kin to rev-vdW-DF2, so their agreement shows little. RPBE has no dispersion, and can leave a molecule unbound on those structures, which acts as a false barrier to its landing, so its kinetics means little for bulky precursors.", "network": "The steps were listed by rule: the loss of each ligand, the scissions of small fragments, chosen transfers of H and of ligands, and the ways to volatile products. A step outside that list may be faster. A metal complex or silane that any of our cycles doses is taken only in the pose in which it lands, even where a step makes it on the face. Some have a form that is lower by 0.2 to about 2 eV, so such a step can be far too slow. A larger ligand breaks down only by the one or two routes that a rough search with the learned potential PET-MAD found easiest, and takes H in one order. That choice matters: for one Ru precursor, adding other cycles' carbon fragments cut the growth 7 to 600 times, and the precursor's own deposition thousands of times.", "rates": "Harmonic transition-state theory, on the adsorbates' own modes less a saddle's lowest, with those under 50 cm⁻¹ raised to that, and ideal gases with their full entropy. There's no tunnelling, and equivalent paths count once. Diffusion and a molecule's landing in its adsorbed state are assumed to have no barrier. An atom joins or leaves a solid, with no barrier, as a bare adatom. On a flat face a lone one usually lies well above the solid, so the last ligand may leave more easily at a real step or island. A metal atom can also do so with one of the face's O, as at a kink, and in a further run with one halogen. Either can give etching, which may or may not be real. Where DFT's layers of a compound film's own elements, or of Al or Zn, gather into islands, atoms also pass straight between those and the solids, which can speed etching as well as growth, though a step's values are a lone adatom's. Other atoms first have to leave theirs.", "simulation": "Our own mean-field rate equations, with 15 sites a nm² and nothing fitted to measurements, ran from the clean face for up to 100 cycles. Residues can go on building up for thousands, so even a growth that isn't marked as still changing may later fall, or stop. By-products never return, one with a metal, Si or B but no C or H leaves no faster than its vapour pressure in that functional allows (where it isn't also a reactant, and the calculated solids and 100 Pa of O2 can make it up; RPBE's is often many powers of ten above the others', and can give false etching), and the face keeps its structure. In a cycle, residues stay on top and block the face, and a solid that their chemical potentials favour is only noted. The precursor was also run by itself, on the steps that all its cycles on this face share, and once more with its metal's carbides, nitrides, oxides and phosphides free to grow and one atomic layer of the film within reach. Any carbon of its own can also become graphite, with no barrier, in a third such run, and in no other. In those three its own O, and its N except on a nitride, are crowded as its other fragments are. No other solid has a surface of its own, so the model can miss the growth of an oxide that ends a real window. The cycles ended sooner only where they repeated exactly, or were very slow to integrate. Any others are marked as still changing if their deposit varied by over 5% plus 0.005 atoms a nm² in the last 30, unless they swing. A swing's mean can depend on the time steps. The metal and each calculated compound of the film's two elements can grow, with no barrier to nucleation or to mixing, though a bare metal atom reaches a compound only through its pure solid, and one atomic layer of the earlier film can react in each cycle, or in the whole of a reactant's run by itself. Many windows rest on that depth. Si or B that nothing takes up stays adsorbed, so its dose limits itself by assumption. Bare foreign adatoms that are under 1e-20 a site name no solid, unless the face also holds islands of them, or bare carbon chains.", "crowding": "A fragment's binding weakens as in DFT's layers of it, or of one with the same two or more atoms other than H, and steeply beyond the densest, which a small cell can make too sharp for a large ligand. Any other, and NH3, is raised by the layer's spreading pressure times its van der Waals footprint, and if it's volatile by at most its binding. Any attraction in DFT's layers is left out, unless single atoms gather into islands. A gas with a calculated vapour pressure counts as volatile above 1e-4 Pa, a sharp switch that can itself start or stop the growth. Only this cycle's own layers lend their curves, so another cycle on this face may crowd the same fragment differently. A molecule that may lie on top of the layer takes almost no room, so one that evaporates slowly can pile up past a layer. A metal complex's saddle is raised as its reactants are, and any other by the mean of its two sides. There are no hydrogen bonds between unlike species, so NH3 and H2O are hindered too much. In 5678 of our rev-vdW-DF2 calculations of a fragment or a saddle in a layer of another, made after this rule was chosen, the mean rise was 0.52 eV, and 0.80 eV by this rule, whose mean error was 0.50 eV (77% of the rises' mean size). 40% of those layers were of O, CO, Cl or F, and 75% on pure metals. A full layer can jam, since a step's products need their whole size in it, which can give a false lack of growth. Growth can be very sensitive to those sizes: making one residue 7% smaller cut one cycle's a hundredfold, and giving fragments that differ only in H their own sizes, in place of one, moved some onsets by over 200 K, in several functionals alike. The model also assumes that H crowds only H, that bare metal atoms crowd only each other, that a co-reactant's own O, N, halogen, Si, B, Al or Zn species crowd only each other (but for O beside a halide or oxide precursor), and that all the rest crowd each other. In DFT's layers those groups do crowd each other. The assumption stands in for a real layer's defects and for reactions on top of it, so the groups' amounts can add up to more than a real face holds. One further run has a single group. Where a layer was calculated in two cells, and its lone fragment binds more strongly in the wider one than in the narrower, that gain is left out, as is any smaller repulsion."}, "checks_against_measurements": ["This model missed our pass mark against published processes (70% of each outcome right, and temperatures within 50 K, better than guessing their median and 75% in order). So did an earlier version, whose cases guided its changes. It ran at its own doses, on flat faces, and is fitted to no case, but wasn't built blind to any. Growth counted, self-limited or not, at any temperature that the paper tried, unless one foreign solid stayed favoured. The figures are rev-vdW-DF2's. Its new cases are too few for a pass. Of 6 processes that grew the metal, it grew it in 3, but all of those are just old cases with one more dose. In 6 that grew an oxide or a nitride, it grew no metal, but nothing else either. For 7 precursors, its temperatures of decomposition were a mean 219 K from the published ones (42% of the absolute temperature; +162 K with its sign), or 120 K (23%; +40 K) if their carbon can become graphite, against 85 K for guessing their median. Many of the published ones are only upper bounds, and one is disputed. On the old cases, which are no test of the changes, it grew the metal in 19 of the 24 that did (RPBE in 4, and rev-vdW-DF2 in 2 if every adsorbate crowds every other), and wrongly in 3 of the 11 that didn't. It was off by 78 K (16%; +58 K) in 18 lowest reported temperatures of growth, against 47 K for guessing, and by 267 K (50%; +255 K) in 8 of decomposition, or 126 K (24%; +37 K) with graphite, against 86 K. Temperatures outside 50 to 650 °C count as those ends, and without graphite 9 of the 15 precursors didn't decompose below 650 °C. Most of the processes that grew the metal burn the ligands of Ru, Rh or Ir, and none confirms the model's growth from a chloride, or of a silicide or an aluminide.", "The model also missed our pass mark on published processes for Co, Cu, Ni, Pt, W and four nitrides, with no silicide or aluminide among them. They were listed beforehand, but the model was then changed after runs on closely related cycles, and a few weren't calculated. In rev-vdW-DF2 it grew the metal in 13 of 15 that did (7 if every adsorbate crowds every other, and 4 in RPBE), though two of those were only a Cu precursor's own decomposition. The count stayed at 13 until more of nitrogen's steps were added, which made it 14, but that came after these results had been seen, so the gain is no test. It grew the metal in just 2 of 12 more that had been set aside as poorer tests. It grew a conducting nitride in 2 of 10 that did, and only from 450 °C. Of 28 that gave an oxide, another nitride or nothing, it wrongly grew the conductor in 11 (4 with that crowding), and nothing in 14. With O₂ or O₃ as the only co-reactant, all 12 processes of Co, Cu, Ni and W really gave oxides, but it gave the metal in 7. It was off by a mean 122 K (23% of the absolute temperature; +89 K with its sign) in 11 lowest reported temperatures of growth, most of all on the nitrides, against 79 K for guessing their median. In 11 temperatures of decomposition, many only bounds and none on Cu or Ni, it was off by 264 K (51%; +264 K), or 135 K (26%; +84 K) with graphite, against 66 K. Those figures count as 650 °C the 2 that didn't grow below that, and the 7 that didn't decompose (1 with graphite).", "Against the tabulated enthalpies of 26 whole reactions of 12 precursors (halides, carbonyls and RuO₄), for each molecule of precursor, the mean absolute error was 1.57 eV (47% of the mean size) in rev-vdW-DF2, 1.59 (47%) in r²SCAN+rVV10, 1.94 (57%) in optB88-vdW and 1.76 (52%) in RPBE. Every one was too far uphill in every method, so the methods' spread doesn't show this error. VASP repeated three of them in all but RPBE, and was a further 0.05 to 0.36 eV uphill (2% to 13% of the error). In rev-vdW-DF2, 93 differences between them of over 0.3 eV (5.1 on average) were 15% off, and 95% had the right sign. So rev-vdW-DF2 missed our pass mark (0.5 eV and 15%). For 3 that burn two precursors' ligands, the mean absolute error was 5.53 eV (8.9% of the mean size) in rev-vdW-DF2, 4.46 (7.1%) in r²SCAN+rVV10, 5.67 (9.1%) in optB88-vdW and 4.88 (7.8%) in RPBE. So rev-vdW-DF2 missed our pass mark (the same).", "Against 15 barriers of small molecules on Ru, Rh, Ir and NiAl, derived from measurements (three are those of functionals that match molecular beams, one of them RPBE), the mean absolute error was 0.41 eV (46% of the mean size) in rev-vdW-DF2, 0.50 (55%) in r²SCAN+rVV10, 0.35 (39%) in optB88-vdW and 0.16 (18%) in RPBE. On average rev-vdW-DF2 put the 7 from the gas 0.56 eV (77%) too low, the 5 splittings on the surface 0.29 eV (31%) too low and the 3 recombinations 0.28 eV (22%) too high. In rev-vdW-DF2, 29 differences between them of over 0.2 eV (0.87 on average) were 58% off, and 86% had the right sign. So rev-vdW-DF2 missed our pass mark (0.2 eV and 25%, with differences under 50% off and 85% right in sign). RPBE met it. Trends between faces are barely tested. No measured case had a halogen, a precursor or a large ligand, or was on Mo or a silicide.", "Against 9 binding energies of H, O and small molecules on Ru, Rh and Ir, derived from measurements, the mean absolute error was 0.33 eV (29% of the mean size) in rev-vdW-DF2, 0.49 (43%) in r²SCAN+rVV10, 0.33 (29%) in optB88-vdW and 0.29 (25%) in RPBE. In rev-vdW-DF2, all of them were too strong. RPBE's error is mostly that of NH₃ and two alkanes, which it binds too weakly or not at all. In rev-vdW-DF2, 7 differences between them of over 0.2 eV (0.61 on average) were 25% off, and 100% had the right sign. So rev-vdW-DF2 missed our pass mark (0.2 eV and 25%, with differences under 50% off and 85% right in sign). Trends between faces are barely tested. No measured case had a halogen, a precursor or a large ligand, or was on Mo or a compound."], "this_network": {"fragments": 69, "steps": {"with a saddle": 102, "with no saddle on their lowest proposed path": 7, "with an estimated top": 2, "dropped, since a fragment of theirs falls apart by itself": 1}, "layers": 17}, "how_steps_are_given": "All are for the bare face, and count from reactants that lie apart, so crowding changes them. A rate is the constant times each reactant's coverage, and a landing's is for one site at its dose's pressure. The bonds and the prefactor are rev-vdW-DF2's, and the prefactor goes with the electronic barrier at 300 °C. The lists of fastest steps rank only scissions, chosen transfers and desorption, and not additions or most other reverse steps, which may be faster.", "cycle": {"simulation": "rev-vdW-DF2's at 200 °C", "outcome": "self-limited growth, off the film's composition", "its last cycle's balance for each Mo atom, to two figures, without traces but with side reactions, which an endless supply of gas can make huge": "MoCl4(g) + 0.77 SiH3N(CH3)2(g) → 0.052 Mo5Si3(s) + 0.25 Mo3Si(s) + 0.067 SiCl4(g) + 0.3 SiHCl3(g) + 0.74 CH3NCH2(g) + 2.8 HCl(g)", "route": "One closed route along that cycle's net flows, for one unit of Mo3Si. Others run beside it, so its net reaction needn't be the balance.", "net": {"reaction": "3 MoCl4(g) + 7/3 SiH3N(CH3)2(g) → Mo3Si(s) + 4/3 SiHCl3(g) + 7/3 CH3NCH2(g) + 8 HCl(g)", "electronic energy, and free energy at 200, 300 and 400 °C with each gas at 1 bar, in eV": {"rev-vdW-DF2": [0.2, -3.8, -4.53, -5.27], "r²SCAN+rVV10": [1.38, -2.62, -3.35, -4.09], "optB88-vdW": [1.31, -2.69, -3.42, -4.16], "RPBE": [0.75, -3.25, -3.99, -4.73]}, "agreement": "The functionals agree on the sign at 300 °C, where they differ by up to 1.18 eV, or 31% of its mean size.", "by_other_methods": {"about": "Enthalpy at 298 K, partly from measurement. The gases and the solid's free atoms are in each method, in Gaussians, with rev-vdW-DF2's vibrations. It has no spin–orbit coupling, whose lowering of a heavy atom would put deposition further downhill. No rate or simulation uses it. Against the tabulated enthalpies of 12 reductions of gaseous halides and oxides by H₂, the mean absolute error was 0.46 eV (20% of the mean size) in ωB97M-V, 0.55 (23%) in ωB97M(2) and 0.35 (15%) in CCSD(T). So ωB97M-V missed our pass mark (0.5 eV and 15%). On the 26 reactions by which the slabs' methods were checked, the mean absolute error was 0.72 eV (21% of the mean size) in ωB97M-V, 0.85 (25%) in ωB97M(2) and 0.32 (9.4%) in CCSD(T). On the 3 that burn ligands, the mean absolute error was 1.68 eV (2.7% of the mean size) in ωB97M-V, 1.68 (2.7%) in ωB97M(2) and 0.32 (2.1%) in CCSD(T) (on the 1 that gave a value). No scored case had Rh or Ir.", "enthalpy_at_25_°C_eV": {"CCSD(T)": -3.44, "ωB97M-V": -3.09, "ωB97M(2)": -2.38}}}, "doses": [{"dose": "MoCl4", "sum": "3/5 Mo5Si3(s) + 3 MoCl4(g) + 8/15 SiCl* + 4/3 H* → Mo3Si(s) + 3 MoCl2* + 4/3 SiHCl3(g) + 38/15 Cl*", "steps": [{"step": "MoCl4(g) → MoCl4*", "times": "3", "rev-vdW-DF2": [-2.53, 0.0, 3.7, 3.7, 3.6], "r²SCAN+rVV10": [-2.47, 0.0, 3.7, 3.7, 3.6], "optB88-vdW": [-2.44, 0.0, 3.7, 3.7, 3.6], "RPBE": [-0.78, 0.0, 3.7, 3.7, 3.6]}, {"step": "MoCl4* → MoCl3* + Cl*", "times": "3", "rev-vdW-DF2": [-1.05, 0.07, 11.7, 11.8, 11.9], "r²SCAN+rVV10": [-1.05, 0.19, 10.4, 10.8, 11.0], "optB88-vdW": [-1.09, 0.01, 12.3, 12.3, 12.3], "RPBE": [-0.85, 0.17, 10.6, 10.9, 11.1], "bonds_at_the_saddle": "Mo–Cl 3.02 Å", "log10_prefactor": 12.4}, {"step": "MoCl3* → MoCl2* + Cl*", "times": "3", "note": "Its lowest proposed path had no saddle. Any further barrier is the height of a pose on that path over the lowest one.", "rev-vdW-DF2": [-0.58, 10.0, 10.5, 10.9], "r²SCAN+rVV10": [-0.9, 0.3, 9.9, 10.4, 10.8], "optB88-vdW": [-0.54, 0.3, 9.9, 10.5, 10.9], "RPBE": [-0.8, 0.01, 12.9, 12.9, 13.0], "log10_prefactor": 13.1}, {"step": "3/4 Mo5Si3(s) → 5/4 Mo3Si(s) + Si*", "times": "4/5", "reaction_energy_eV": {"rev-vdW-DF2": 0.33, "r²SCAN+rVV10": 0.32, "optB88-vdW": 0.31, "RPBE": 0.36}}, {"step": "Cl* + Si* → SiCl*", "times": "4/5", "rev-vdW-DF2": [0.2, 0.88, 3.6, 5.2, 6.4], "r²SCAN+rVV10": [0.31, 1.15, 0.8, 2.9, 4.4], "optB88-vdW": [0.21, 0.91, 3.3, 5.0, 6.2], "RPBE": [0.0, 0.79, 4.6, 6.1, 7.1], "bonds_at_the_saddle": "Si–Cl 2.51 Å", "log10_prefactor": 13.0}, {"step": "SiCl* + Cl* → SiCl2*", "times": "4/3", "rev-vdW-DF2": [0.46, 0.65, 5.3, 6.5, 7.4], "r²SCAN+rVV10": [0.57, 0.81, 3.7, 5.2, 6.2], "optB88-vdW": [0.36, 0.58, 6.1, 7.2, 7.9], "RPBE": [0.35, 0.87, 3.0, 4.6, 5.8], "bonds_at_the_saddle": "Cl–Si 2.44 Å", "log10_prefactor": 12.3}, {"step": "SiCl2* + Cl* → SiCl3*", "times": "4/3", "rev-vdW-DF2": [0.86, 1.19, 0.1, 2.3, 3.8], "r²SCAN+rVV10": [0.97, 1.29, -1.0, 1.3, 3.0], "optB88-vdW": [0.79, 1.15, 0.4, 2.6, 4.1], "RPBE": [0.55, 0.93, 2.8, 4.6, 5.8], "bonds_at_the_saddle": "Cl–Si 2.10 Å", "log10_prefactor": 12.7}, {"step": "SiCl3* + H* → SiHCl3*", "times": "4/3", "note": "Its top is the highest of several saddles.", "rev-vdW-DF2": [0.68, 1.0, 2.2, 4.0, 5.4], "r²SCAN+rVV10": [0.75, 1.07, 1.4, 3.4, 4.9], "optB88-vdW": [0.62, 1.01, 2.1, 4.0, 5.3], "RPBE": [0.39, 1.02, 2.0, 3.9, 5.3], "bonds_at_the_saddle": "Si–H 1.54 Å", "log10_prefactor": 12.9}, {"step": "SiHCl3* → SiHCl3(g)", "times": "4/3", "rev-vdW-DF2": [0.41, 0.41, 12.1, 12.7, 13.0], "r²SCAN+rVV10": [0.42, 0.42, 12.0, 12.6, 13.0], "optB88-vdW": [11.0, 11.7, 12.2], "RPBE": [-0.22, 0.0, 13.0, 13.1, 13.1], "log10_prefactor": 16.3}]}, {"dose": "SiH3N(CH3)2", "sum": "3 MoCl2* + 7/3 SiH3N(CH3)2(g) + 38/15 Cl* → 3/5 Mo5Si3(s) + 7/3 CH3NCH2(g) + 8 HCl(g) + 8/15 SiCl* + 4/3 H*", "steps": [{"step": "SiH3N(CH3)2(g) → SiH3N(CH3)2*", "times": "7/3", "rev-vdW-DF2": [-0.7, 0.0, 5.0, 4.9, 4.9], "r²SCAN+rVV10": [-0.74, 0.0, 5.0, 4.9, 4.9], "optB88-vdW": [-0.76, 0.0, 5.0, 4.9, 4.9], "RPBE": [0.27, 0.27, -3.2, -2.4, -1.8]}, {"step": "SiH3N(CH3)2* → SiH2N(CH3)2* + H*", "times": "7/3", "rev-vdW-DF2": [-1.31, 6.1, 6.9, 7.6], "r²SCAN+rVV10": [-1.55, 0.44, 6.9, 7.6, 8.2], "optB88-vdW": [-1.08, 0.63, 4.9, 6.0, 6.7], "RPBE": [-0.98, 0.7, 4.2, 5.4, 6.2], "bonds_at_the_saddle": "Si–H 1.56 Å", "log10_prefactor": 11.5}, {"step": "SiH2N(CH3)2* → SiHN(CH3)2* + H*", "times": "7/3", "rev-vdW-DF2": [-0.53, 0.04, 13.0, 13.1, 13.1], "r²SCAN+rVV10": [-0.56, 0.06, 13.0, 13.1, 13.1], "optB88-vdW": [-0.51, 0.05, 13.0, 13.1, 13.1], "RPBE": [-0.51, 0.03, 13.0, 13.1, 13.1], "bonds_at_the_saddle": "Si–H 2.15 Å", "log10_prefactor": 13.4}, {"step": "SiHN(CH3)2* → SiN(CH3)2* + H*", "times": "7/3", "rev-vdW-DF2": [-0.24, 0.87, 5.0, 6.5, 7.6], "r²SCAN+rVV10": [-0.34, 0.99, 3.8, 5.5, 6.7], "optB88-vdW": [-0.25, 0.91, 4.6, 6.2, 7.3], "RPBE": [-0.51, 0.85, 5.2, 6.7, 7.7], "bonds_at_the_saddle": "Si–H 1.92 Å", "log10_prefactor": 14.2}, {"step": "SiN(CH3)2* + Cl* → SiClN(CH3)2*", "times": "7/3", "rev-vdW-DF2": [0.22, 0.78, 4.1, 5.5, 6.5], "r²SCAN+rVV10": [0.34, 1.0, 1.8, 3.6, 4.9], "optB88-vdW": [0.24, 0.8, 3.8, 5.3, 6.3], "RPBE": [0.41, 0.84, 3.4, 5.0, 6.0], "bonds_at_the_saddle": "Si–Cl 2.43 Å", "log10_prefactor": 12.4}, {"step": "SiClN(CH3)2* → N(CH3)2* + SiCl*", "times": "7/3", "rev-vdW-DF2": [0.0, 0.47, 8.4, 9.2, 9.9], "r²SCAN+rVV10": [-0.07, 0.46, 8.5, 9.3, 9.9], "optB88-vdW": [0.02, 0.36, 9.5, 10.2, 10.7], "RPBE": [-0.2, 0.35, 9.7, 10.3, 10.7], "bonds_at_the_saddle": "N–Si 2.76 Å", "log10_prefactor": 13.4}, {"step": "N(CH3)2* → CH3NCH2* + H*", "times": "7/3", "rev-vdW-DF2": [-0.11, 1.08, 3.0, 4.8, 6.0], "r²SCAN+rVV10": [-0.21, 1.1, 2.9, 4.7, 5.9], "optB88-vdW": [-0.16, 1.04, 3.5, 5.2, 6.4], "RPBE": [0.12, 1.12, 2.7, 4.5, 5.8], "bonds_at_the_saddle": "C–H 1.63 Å", "log10_prefactor": 14.3}, {"step": "CH3NCH2* → CH3NCH2(g)", "times": "7/3", "rev-vdW-DF2": [1.97, 1.97, -1.7, 1.8, 4.2], "r²SCAN+rVV10": [2.22, 2.22, -4.4, -0.5, 2.3], "optB88-vdW": [1.99, 1.99, -1.9, 1.6, 4.1], "RPBE": [0.94, 0.94, 9.3, 10.8, 11.9], "log10_prefactor": 19.1}, {"step": "SiCl* → Cl* + Si*", "times": "9/5", "rev-vdW-DF2": [-0.2, 0.68, 5.3, 6.5, 7.4], "r²SCAN+rVV10": [-0.31, 0.84, 3.6, 5.2, 6.3], "optB88-vdW": [-0.21, 0.7, 5.0, 6.3, 7.3], "RPBE": [0.0, 0.79, 4.1, 5.6, 6.6], "bonds_at_the_saddle": "Si–Cl 2.51 Å", "log10_prefactor": 12.5}, {"step": "MoCl2* + H* → MoCl* + HCl*", "times": "8", "note": "Its top is the highest of several saddles.", "rev-vdW-DF2": [1.16, 1.23, 0.5, 2.7, 4.2], "r²SCAN+rVV10": [1.4, 1.48, -2.1, 0.5, 2.4], "optB88-vdW": [1.16, 1.26, 0.2, 2.4, 4.0], "RPBE": [0.88, 1.21, 0.7, 2.9, 4.4], "bonds_at_the_saddle": "Mo–Cl 2.67 Å, Cl–H 1.51 Å", "log10_prefactor": 13.5}, {"step": "MoCl* → Mo* + Cl*", "times": "3", "rev-vdW-DF2": [0.74, 1.31, -1.5, 0.9, 2.7], "r²SCAN+rVV10": [0.94, 1.35, -1.9, 0.6, 2.4], "optB88-vdW": [0.71, 1.32, -1.5, 0.9, 2.6], "RPBE": [1.01, 1.33, -1.6, 0.8, 2.6], "bonds_at_the_saddle": "Mo–Cl 2.89 Å", "log10_prefactor": 12.5}, {"step": "MoCl* + Cl* → MoCl2*", "times": "5", "rev-vdW-DF2": [0.35, 0.76, 4.7, 6.1, 7.1], "r²SCAN+rVV10": [0.36, 0.93, 2.9, 4.6, 5.8], "optB88-vdW": [0.36, 0.78, 4.5, 5.9, 7.0], "RPBE": [0.81, 4.1, 5.6, 6.7], "bonds_at_the_saddle": "Mo–Cl 2.82 Å", "log10_prefactor": 12.8}, {"step": "HCl* → HCl(g)", "times": "8", "rev-vdW-DF2": [0.26, 0.26, 11.6, 11.9, 12.1], "r²SCAN+rVV10": [0.26, 0.26, 11.5, 11.8, 12.1], "optB88-vdW": [11.2, 11.6, 11.8], "RPBE": [-0.02, 0.0, 13.0, 13.1, 13.1], "log10_prefactor": 14.1}, {"step": "Mo* → Mo(s)", "times": "3", "reaction_energy_eV": {"rev-vdW-DF2": -1.06, "r²SCAN+rVV10": -1.18, "optB88-vdW": -0.98, "RPBE": -0.94}}, {"step": "1/2 Mo(s) + Si* → 1/2 MoSi2(s)", "times": "6", "reaction_energy_eV": {"r²SCAN+rVV10": -0.3, "optB88-vdW": -0.24, "RPBE": -0.3}}, {"step": "5/7 MoSi2(s) → 1/7 Mo5Si3(s) + Si*", "times": "21/5", "reaction_energy_eV": {"rev-vdW-DF2": 0.16, "r²SCAN+rVV10": 0.15, "optB88-vdW": 0.11, "RPBE": 0.16}}]}]}, "competing_reactions": {"fastest_steps_of_each_reactant_and_ligand": {"MoCl4*": [{"step": "MoCl4* → MoCl3* + Cl*", "values": "as above"}, {"step": "MoCl4* + Si* → MoCl3* + SiCl*", "rev-vdW-DF2": [-0.85, 0.35, 8.9, 9.6, 10.0], "r²SCAN+rVV10": [-0.74, 0.58, 6.5, 7.6, 8.3], "optB88-vdW": [-0.88, 0.33, 9.2, 9.8, 10.2], "RPBE": [-0.85, 0.57, 6.6, 7.7, 8.4], "bonds_at_the_saddle": "Mo–Cl 2.90 Å, Cl–Si 3.14 Å", "log10_prefactor": 12.7}, {"step": "MoCl4* + H* → MoCl3* + HCl*", "note": "Its top is the highest of several saddles.", "rev-vdW-DF2": [0.46, 1.12, 1.3, 3.3, 4.7], "r²SCAN+rVV10": [0.7, 1.21, 0.3, 2.5, 4.0], "optB88-vdW": [0.42, 1.2, 0.5, 2.6, 4.2], "RPBE": [0.32, 1.13, 1.2, 3.2, 4.6], "bonds_at_the_saddle": "Mo–Cl 2.60 Å, Cl–H 1.55 Å", "log10_prefactor": 13.2}, {"step": "MoCl4* → MoCl4(g)", "rev-vdW-DF2": [2.53, 2.53, -7.9, -3.4, -0.3], "r²SCAN+rVV10": [2.47, 2.47, -7.2, -2.8, 0.2], "optB88-vdW": [2.44, 2.44, -6.9, -2.5, 0.5], "RPBE": [0.78, 0.78, 10.8, 12.1, 12.9], "log10_prefactor": 18.9}], "SiH3N(CH3)2*": [{"step": "SiH3N(CH3)2* → SiH3N(CH3)2(g)", "rev-vdW-DF2": [0.7, 0.7, 10.7, 11.8, 12.6], "r²SCAN+rVV10": [0.74, 0.74, 10.3, 11.5, 12.3], "optB88-vdW": [0.76, 0.76, 10.1, 11.3, 12.1], "RPBE": [-0.27, 0.0, 13.0, 13.1, 13.1], "log10_prefactor": 18.0}, {"step": "SiH3N(CH3)2* → N(CH3)2* + SiH3*", "rev-vdW-DF2": [-0.91, 0.47, 7.1, 7.9, 8.5], "r²SCAN+rVV10": [-1.11, 0.39, 7.9, 8.6, 9.1], "optB88-vdW": [-0.74, 0.54, 6.3, 7.3, 8.0], "RPBE": [-0.73, 0.54, 6.3, 7.3, 8.0], "bonds_at_the_saddle": "N–Si 2.00 Å", "log10_prefactor": 12.0}, {"step": "SiH3N(CH3)2* → SiH2N(CH3)2* + H*", "values": "as above"}]}, "the_precursor_alone": {"about": "One dose and purge of the precursor on the clean face at 400 °C, in rev-vdW-DF2's simulation.", "gases_given_off_less_taken_up_per_nm2": {"MoCl4(g)": -9.7, "SiCl4(g)": 6.1, "SiCl2(g)": 3.9, "MoCl3(g)": 0.025}, "left_on_each_nm2": {"Cl*": 5.2, "MoCl*": 0.5, "MoCl2*": 0.37}, "one_of_its_routes": "1/2 MoSi2(s) + MoCl4(g) → 3/2 Mo(s) + SiCl4(g)", "steps": [{"step": "MoCl4(g) → MoCl4*", "values": "as above"}, {"step": "MoCl4* → MoCl3* + Cl*", "values": "as above"}, {"step": "MoCl3* → MoCl2* + Cl*", "values": "as above"}, {"step": "MoCl2* → MoCl* + Cl*", "rev-vdW-DF2": [-0.35, 0.41, 8.0, 8.8, 9.3], "r²SCAN+rVV10": [-0.36, 0.57, 6.3, 7.4, 8.1], "optB88-vdW": [-0.36, 0.42, 8.0, 8.8, 9.3], "RPBE": [0.53, 6.8, 7.8, 8.5], "bonds_at_the_saddle": "Mo–Cl 2.82 Å", "log10_prefactor": 12.4}, {"step": "MoCl* → Mo* + Cl*", "values": "as above"}, {"step": "Mo* → Mo(s)", "values": "as above"}, {"step": "3/5 MoSi2(s) → 1/5 Mo3Si(s) + Si*", "times": "5/6", "reaction_energy_eV": {"rev-vdW-DF2": 0.19, "r²SCAN+rVV10": 0.17, "optB88-vdW": 0.14, "RPBE": 0.19}}, {"step": "Mo3Si(s) → 3 Mo(s) + Si*", "times": "1/6", "reaction_energy_eV": {"rev-vdW-DF2": 0.83, "r²SCAN+rVV10": 0.93, "optB88-vdW": 0.74, "RPBE": 0.85}}, {"step": "Cl* + Si* → SiCl*", "values": "as above"}, {"step": "SiCl* + Cl* → SiCl2*", "values": "as above"}, {"step": "SiCl2* + Cl* → SiCl3*", "values": "as above"}, {"step": "SiCl3* + Cl* → SiCl4*", "rev-vdW-DF2": [0.81, 1.6, -4.2, -1.2, 0.9], "r²SCAN+rVV10": [0.85, 1.77, -5.9, -2.6, -0.3], "optB88-vdW": [0.78, 1.64, -4.5, -1.5, 0.7], "RPBE": [1.39, -1.9, 0.7, 2.5], "bonds_at_the_saddle": "Si–Cl 2.24 Å", "log10_prefactor": 12.9}, {"step": "SiCl4* → SiCl4(g)", "rev-vdW-DF2": [0.42, 0.42, 11.8, 12.4, 12.7], "r²SCAN+rVV10": [0.43, 0.43, 11.7, 12.3, 12.7], "optB88-vdW": [0.54, 0.54, 10.6, 11.4, 11.9], "RPBE": [-0.22, 0.0, 13.0, 13.1, 13.1], "log10_prefactor": 16.1}]}, "by_thermodynamics": {"about": "Each reactant's most favourable overall reaction by itself or with the film, whatever its rate, among the calculated solids and this network's gases, by rev-vdW-DF2's free energy at 300 °C.", "MoCl4": {"reaction": "8/7 MoSi2(s) + MoCl4(g) → 3/7 Mo5Si3(s) + SiCl4(g)", "electronic energy, and free energy at 200, 300 and 400 °C with each gas at 1 bar, in eV": {"rev-vdW-DF2": [-2.18, -2.01, -1.98, -1.94], "r²SCAN+rVV10": [-2.03, -1.86, -1.82, -1.79], "optB88-vdW": [-2.17, -2.0, -1.96, -1.93], "RPBE": [-1.78, -1.61, -1.58, -1.54]}, "agreement": "The functionals agree on the sign at 300 °C, where they differ by up to 0.40 eV, or 22% of its mean size."}, "SiH3N(CH3)2": {"reaction": "SiH3N(CH3)2(g) → 1/4 Si3N4(s) + 1/4 SiC(s) + H2(g) + 7/4 CH4(g)", "electronic energy, and free energy at 200, 300 and 400 °C with each gas at 1 bar, in eV": {"rev-vdW-DF2": [-2.97, -3.84, -4.0, -4.16], "r²SCAN+rVV10": [-3.24, -4.11, -4.27, -4.43], "optB88-vdW": [-3.0, -3.87, -4.04, -4.19], "RPBE": [-2.63, -3.5, -3.66, -3.82]}, "agreement": "The functionals agree on the sign at 300 °C, where they differ by up to 0.61 eV, or 15% of its mean size."}}, "decomposition_in_the_gas": {"method": "Single points in Gaussian bases in our DFT code, on PBE0-D3(BJ) structures, for the single steps that a search with the learned potential OrbMol-v2 found likeliest. Saddles have transition-state theory's rates, and bonds that break without one a ceiling, from rejoining at every collision. The rates are for 10 Pa of the vapour in 100 Pa of N2, and are forward ones alone, so less is lost where the products rejoin. Surfaces, chains and routes of several steps aren't counted, and can be far faster. Against 5 measured rates of silanes' and aluminium alkyls' eliminations at high pressure, the rates were off by a mean factor of 18.1 in ωB97M-V, 19.8 in PBE0-D3(BJ) and 86.0 in r²SCAN-D4. As free-energy barriers, in ωB97M-V, 8 differences between them of over 0.2 eV (0.68 on average) were 29% off, and 100% had the right sign. So ωB97M-V missed our pass mark (tenfold, with differences under 50% off and 85% right in sign). No transition metal's rate was checked, nor the slowing at low pressure. These rates aren't in the simulation.", "MoCl4": {"fastest_at_400_°C": "MoCl4 → MoCl3 + Cl", "log10 of a ceiling on the calculated channels' forward rate per second at 200, 300 and 400 °C": {"ωB97M-V": [-19.1, -13.3, -9.4], "PBE0-D3(BJ)": [-20.2, -14.2, -10.2], "r²SCAN-D4": [-22.6, -16.1, -11.7], "ωB97M(2)": [-20.0, -14.1, -10.0], "CCSD(T)": [-18.8, -13.1, -9.2]}}, "SiH3N(CH3)2": {"fastest_at_400_°C": "SiH3N(CH3)2 → SiHN(CH3)2 + H2", "log10 of the calculated channels' forward rate per second at 200, 300 and 400 °C": {"ωB97M-V": [-14.8, -9.8, -6.3], "PBE0-D3(BJ)": [-13.4, -8.7, -5.3], "r²SCAN-D4": [-12.9, -8.3, -4.9], "ωB97M(2)": [-15.8, -10.6, -7.0], "CCSD(T)": [-15.0, -10.0, -6.5]}}}}, "simulated_growth": {"about": "Simulated every 25 °C. Growth is the metal's atoms a nm² in the last cycle, and counts from 0.15. That deposit may then still be changing, by tenfold or more. What one reactant deposits otherwise is named at about that share, and etching is a net loss of the metal. Such rates assume an endless supply of gas. Self-limited growth needn't be saturated, since the cycle may clear the residues that stop a reactant by itself. A window is where growth is self-limited, the metal's share of the deposit is within 9 at.% of the film's, the precursor doesn't go on depositing with its residues, and no foreign solid is named. One is named only if it's favoured at the end of every dose (in unlimited growth, of the precursor's), among the elements and the incomplete set of compounds, nearly all binary, that were calculated. The face also has to hold over one atom a nm² of each of its foreign elements, even if only in whole ligands, so a solid may be favoured within a window too. Of several, the one that gains most for each of its atoms is named, though another may be more stable. Where the cycles swing, and no solid passes that test in all of them, one that passes it in over half of them is named. All four functionals put every checked deposition from a halide, a carbonyl or RuO4 too far uphill, by about half of its enthalpy's mean size, so a lack of growth, or etching, may be false even where they agree.", "doubt": "At 375 °C in r²SCAN+rVV10 the cycles don't settle, but swing, and their mean is given. Such swings need the model's uniform layer, and may not be real. Near or below the simulated amounts of Cl* and N*, DFT's layers rebuild the face or react, so their saturation is unsure, and a real face may go on reacting.", "rev-vdW-DF2": {"°C": [100, 150, 250, 300, 350, 400], "Mo in a cycle": [0, 0.018, 0, 0, 0, 0.02], "Si in a cycle": [0, -0.03, 0, 0, 0, 0], "Mo from the precursor alone": [0, 0.0093, 0.026, 0, 0, 0, -0.0063], "still_changing_in_the_last_cycle": "175 °C", "earlier_cycles_that_did_grow_where_the_last_doesn't,_if_ten_or_more": {"225 °C": 15, "250 °C": 14, "375 °C": 10}, "at_150_°C_where_the_cycles_give_no_growth": {"left_on_each_nm2": {"SiCl2*": 4.3, "MoCl2*": 2.6, "MoCl*": 1.2, "Cl*": 0.58}, "most_limiting_step": "MoCl* → Mo* + Cl*, in the dose and purge of SiH3N(CH3)2. Its barrier on the bare face is 1.31 eV. Made ten times faster both ways, it raises the growth a few cycles later from 0.017 to 0.084, the most of 6 tried that pile up no residue. It makes a bare adatom, which real growth may not need."}}, "r²SCAN+rVV10": {"°C": [100, 150, 250, 300, 350, 400], "Mo in a cycle": [0, 0, 0.56, 0, 0, -0.015], "Si in a cycle": [0, 0, 0.22, 0, 0, -0.032], "Mo from the precursor alone": [0, 0, 0.028, -0.016, 0, -0.0057, -0.05], "still_changing_in_the_last_cycle": "200 and 275 to 325 °C", "earlier_cycles_that_did_grow_where_the_last_doesn't,_if_ten_or_more": {"300 °C": 40, "325 °C": 23}, "where_the_layer_swings_from_cycle_to_cycle_so_that_the_last_ones'_mean_is_given": "350 to 375 °C", "at_175_°C_where_the_cycles_give_no_growth": {"left_on_each_nm2": {"SiCl2*": 4.2, "MoCl2*": 3.1, "Cl*": 0.79}, "most_limiting_step": "MoCl* → Mo* + Cl*, in the dose and purge of SiH3N(CH3)2. Its barrier on the bare face is 1.35 eV. Made ten times faster both ways, it raises the growth a few cycles later from 0.0092 to 0.051, the most of 14 tried that pile up no residue. It makes a bare adatom, which real growth may not need."}}, "optB88-vdW": {"°C": [100, 150, 250, 300, 350, 400], "Mo in a cycle": [0, 0.015, 0, 0.0086, 0, 0], "Si in a cycle": [0, 0, 0, -0.016, 0, -0.009], "Mo from the precursor alone": [0, 0.013, 0.026, 0, 0, 0, -0.013], "still_changing_in_the_last_cycle": "150 and 200 °C", "earlier_cycles_that_did_grow_where_the_last_doesn't,_if_ten_or_more": {"225 °C": 21, "250 °C": 14}, "at_150_°C_where_the_cycles_give_no_growth": {"left_on_each_nm2": {"SiCl2*": 4.3, "MoCl2*": 2.2, "Cl*": 1.2, "MoCl*": 1.1}, "most_limiting_step": "MoCl* → Mo* + Cl*, in the dose and purge of SiH3N(CH3)2. Its barrier on the bare face is 1.32 eV. Made ten times faster both ways, it raises the growth a few cycles later from 0.014 to 0.08, the most of 6 tried that pile up no residue. It makes a bare adatom, which real growth may not need."}}, "RPBE": {"outcomes": {"50 to 450 °C": "no growth of MoSi2", "475 to 650 °C": "etching"}, "°C": [100, 150, 250, 300, 350, 400], "Mo in a cycle": [0, 0, 0, 0, 0, -0.015, -0.044], "Si in a cycle": [0, 0, 0, -0.0064, -0.025, -0.029, -0.087], "Mo from the precursor alone": [0, 0.011, 0, 0, -0.0072, -0.033, "etches all within reach"], "still_changing_in_the_last_cycle": "50 and 150 °C", "where_the_film_loses_almost_only_Si,_which_can't_last": "250 to 275 °C", "earlier_cycles_that_did_grow_where_the_last_doesn't,_if_ten_or_more": {"175 °C": 11, "400 °C": 10}, "at_400_°C_where_the_cycles_give_no_growth": {"left_on_each_nm2": {"MoCl*": 5.0, "Cl*": 0.13}}}, "rev-vdW-DF2, if a metal atom can join or leave the film with one halogen, as at a kink": {"50 to 100 °C": "no growth of MoSi2, with solid MoCl2 favoured", "125 °C": "self-limited growth, off the film's composition, with solid MoC favoured", "150 to 200 °C": "self-limited growth, off the film's composition; a dose converts or removes nearly all of the main solid within reach, so the amounts may depend on that assumed depth", "250 °C": "no growth of MoSi2, with solid MoN favoured", "275 °C": "no growth of MoSi2, with solid Si3N4 favoured", "300 to 350 °C": "no growth of MoSi2, with solid MoN favoured", "375 to 425 °C": "no growth of MoSi2, with solid C favoured", "450 °C": "self-limited growth, off the film's composition, with solid C favoured; a dose converts or removes nearly all of the main solid within reach, so the amounts may depend on that assumed depth", "475 to 625 °C": "self-limited growth, with solid C favoured; a dose converts or removes nearly all of the main solid within reach, so the amounts may depend on that assumed depth"}}, "one_simulated_cycle": {"about": "Only the largest amounts are given.", "doses": [{"dose": "MoCl4", "gases_given_off_less_taken_up": {"SiHCl3(g)": 0.16, "HCl(g)": 0.09, "SiCl4(g)": 0.044, "CH3NCH2(g)": 0.016, "C2H2(g)": 0.007}, "left_after_its_purge": {"SiCl2*": 4.0, "MoCl2*": 2.2, "Cl*": 1.6, "MoCl*": 0.88, "N*": 0.38, "CH3NCH*": 0.12}, "change_in_solids": {"Mo3Si(s)": 0.91, "Mo5Si3(s)": -0.51}}, {"dose": "SiH3N(CH3)2", "gases_given_off_less_taken_up": {"HCl(g)": 1.8, "SiH3N(CH3)2(g)": -0.51, "CH3NCH2(g)": 0.48, "SiHCl3(g)": 0.04, "HCN(g)": 0.01}, "left_after_its_purge": {"Cl*": 2.6, "MoCl2*": 1.4, "MoCl*": 1.1, "SiCl*": 0.95, "N*": 0.38}, "change_in_solids": {"Mo3Si(s)": -0.74}}]}, "simulated_window_up_to_400_°C": {"rev-vdW-DF2": "none", "r²SCAN+rVV10": "none", "optB88-vdW": "none", "RPBE": "none", "agreement": "No functional has one.", "rev-vdW-DF2, if every adsorbate crowds every other": "none", "rev-vdW-DF2, if a metal atom can join or leave the film with one halogen, as at a kink": "none", "self-limited growth, without the window's other conditions": {"rev-vdW-DF2": "175 to 200 °C", "r²SCAN+rVV10": "200 to 275 °C", "optB88-vdW": "175 to 200 °C", "RPBE": "none"}}}